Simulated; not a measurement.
{"formula": "AgSCN", "space_group": "C2/c", "property": "band gap", "method": {"name": "HSE06, without phonons or spin–orbit coupling, but for the values that name the coupling", "program": "dft", "known_error": "In our tests on 80 compounds of Cu or Ag, HSE06 missed the measured gap by 0.35 eV on average, and was usually too narrow."}, "notes": ["HSE06's band edges were sought on its k-mesh, at points where the ground state's bands lie at or near their edges, and where its own levels pointed to a narrower gap. So a place that symmetry doesn't fix is usually taken from those bands, and is only rough.", "Coordinates of k are in the reciprocal axes of the conventional cell."], "structure": {"cell": {"a": 8.751, "b": 8.066, "c": 8.129, "beta": 94.13}, "sites": [["Ag", "8f", 0.0955, 0.1426, 0.0996], ["C", "8f", 0.1426, 0.3936, 0.6103], ["N", "8f", 0.0574, 0.2978, 0.5478], ["S", "8f", 0.239, 0.0314, 0.8024]], "relaxed_in": "r²SCAN", "starting_structure": "a measured one from the Crystallography Open Database"}, "values": {"band_gap_eV": 3.46, "gap_type": "indirect", "valence_top_at": "near k = (0.9, 0, −0.05)", "conduction_bottom_at": "Γ", "least_direct_gap_eV": 3.74, "least_direct_gap_at": "near k = (0.56, 0, −0.09)", "band_gap_with_spin_orbit_eV": 3.45}, "measured": ["Measured on AgCSN (C2/c): band gap 3.4 eV (powder, nanostructure, diffuse reflectance)."], "ground_state": {"method": "r²SCAN", "program": "dft", "energy_above_hull_meV_per_atom": 268, "band_gap_eV": 2.69, "magnetic_order": "none"}, "notes_on_the_results": {"notes": ["The gap with spin–orbit coupling is HSE06's, less the 0.01 eV that the coupling takes from the gap in r²SCAN on this structure."]}, "run_times": {"this_property": ["HSE06 single point with band energies (16 atoms, 32 k-points, bands at 2 k-points): 82 s on 16 vCPUs (AMD EPYC).", "r²SCAN+SOC single point with band energies (16 atoms, 32 k-points, with a search for the band edges): 5.3 min on 16 vCPUs (AMD EPYC).", "Together these used 1.8 vCPU-hours.", "Of these, the runs added for a study of the band edges with spin–orbit coupling used 86 vCPU-minutes."]}}